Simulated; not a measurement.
{"formula": "C4H6N4O", "space_group": "P2_1/c", "property": "Bader charges", "method": {"name": "r²SCAN+rVV10, with Bader's analysis of the density", "program": "our DFT code", "known_error": "In our tests on over 100 crystals, our DFT code's and VASP's mean charges of an element differed by 0.01 e in the median, and by about 0.3 e at most, in perchlorates, where our DFT code's match a calculation with all the electrons."}, "notes": ["Sites are numbered by element in the order of the structure's list, and are given only where an element's atoms differ by 0.05 e or more.", "A Bader charge is not an oxidation state: in a salt it's usually smaller, and in an alloy it also counts how the atoms share the space.", "Our own script averages the atoms' charges, and gives any maximum of the density on a bond between two like atoms of a non-metal or metalloid to those atoms.", "The remaining notes are on the crystal's structure and ground state.", "In a crystal of molecules, the gap in r²SCAN+rVV10 was typically 35 to 45% narrower than by G₀W₀ in our tests."], "caution": "The crystal's structure or ground state is in some doubt; see the notes after the results.", "values": {"mean_charges_e": {"C": 0.88, "H": 0.49, "O": -1.29, "N": -1.3}, "charges_of_unlike_sites_e": {"C1": 0.23, "C2": 0.89, "C3": 1.49, "C4": 0.91, "N1": -1.38, "N2": -1.19, "N3": -1.32, "N4": -1.33}, "mean_basin_volumes_Å3": {"C": 8.9, "H": 2.6, "O": 14.8, "N": 17.8}}, "structure": {"cell": {"a": 5.002, "b": 13.117, "c": 8.495, "beta": 96.86}, "sites": [["C", "4e", 0.0549, 0.1072, 0.3567], ["C", "4e", 0.1405, 0.148, 0.5048], ["C", "4e", 0.1701, 0.6514, 0.242], ["C", "4e", 0.2056, 0.0297, 0.2967], ["H", "4e", 0.0728, 0.1118, 1.0029], ["H", "4e", 0.2134, 0.1328, 0.8335], ["H", "4e", 0.2384, 0.0184, 0.9198], ["H", "4e", 0.2648, 0.751, 0.0697], ["H", "4e", 0.4127, 0.1157, 0.0078], ["H", "4e", 0.461, 0.7405, 0.7528], ["O", "4e", 0.2291, 0.6233, 0.3854], ["N", "4e", 0.2071, 0.1869, 0.6266], ["N", "4e", 0.2339, 0.0958, 0.9417], ["N", "4e", 0.3149, 0.7233, 0.1804], ["N", "4e", 0.3252, 0.5343, 0.741]], "relaxed_in": "r²SCAN+rVV10", "starting_structure": "a measured one from the Crystallography Open Database"}, "ground_state": {"method": "r²SCAN+rVV10", "program": "our DFT code", "energy_above_hull_meV_per_atom": 158, "magnetic_order": "none"}, "notes_on_the_results": {"notes": ["The remaining notes are on the crystal's structure and ground state.", "Another structure of this formula, a measured one (COD 2018079) in space group P2_1/c too, made of separate C₄H₆ON₄ molecules, lies 97 meV per atom below the crystal."]}, "run_times": {"this_property": ["Our DFT code, r²SCAN+rVV10 single point with Bader charges (60 atoms, 72 k-points): 24 s on 16 vCPUs (Intel Xeon)."]}}